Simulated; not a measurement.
{"formula": "La5Ir4Sn10", "space_group": "P4/mbm", "property": "surface energy and work function", "of": {"face": "(2 1 0)", "terminations": ["Sn (out of LaSn2), with LaIrSn (out of LaIr2Sn2) at 1.14 Å, LaSn at 1.79 Å, LaSn (out of LaSn2) at 2.15 Å and Sn at 2.43 Å beneath it as cut", "Sn (out of LaSn2), with IrSn (out of LaIr2Sn2) at 1.17 Å, LaSn at 1.79 Å, LaSn (out of LaSn2) at 2.15 Å and Sn at 2.43 Å beneath it as cut"]}, "method": {"name": "r²SCAN on a slab", "program": "dft", "known_error": "In our r²SCAN tests, work functions were 0.2 eV too low on average and up to 0.7 (37 faces of 16 crystals), and five elements' mean surface energies within 21% of measurement; compounds' are untested."}, "notes": ["The surface stress is rough: in our test on one face of a metal, it went from 0.8 to 1.9 N/m with the mesh and the thickness.", "The cut isn't flat, but goes round some atoms.", "The cut breaks 17.4 La–Sn (3.31 to 3.64 Å), 12.7 Sn–Sn (2.83 to 3.29 Å), 5.3 La–Ir (3.50 to 3.68 Å), 4.0 Ir–Sn (2.67 Å) and 2.7 La–La (4.20 to 4.26 Å) bonds per nm², for the two new faces together.", "The slab's two sides differ, so its energy and stress are their means, and any pair of numbers is in the order of the terminations.", "The slab is bare and stoichiometric. A learned potential (PET-OMat) chose its cut and starting positions, from which r²SCAN relaxed it, with its middle held. A reconstruction may have been missed, and no other thickness was tried.", "The values leave out spin–orbit coupling."], "values": {"mean_surface_energy_J_per_m2": 1.17, "work_function_eV": [3.96, 4.36], "mean_tensile_surface_stress_averaged_over_directions_N_per_m": 1.3, "outer_atoms_move_out_from_slab_middle_A": [{"Sn": -0.2}, {"Sn": -0.24}]}, "structure": {"cell": {"a": 14.196, "c": 4.719}, "sites": [["La", "2a", 0, 0, 0], ["La", "4h", 0.1109, 0.6109, 0.5], ["La", "4h", 0.3229, 0.8229, 0.5], ["Ir", "8i", 0.0272, 0.2453, 0], ["Sn", "4g", 0.4295, 0.9295, 0], ["Sn", "8i", 0.1546, 0.8015, 0], ["Sn", "8j", 0.0018, 0.1636, 0.5]], "relaxed_in": "r²SCAN", "starting_structure": "a calculated one from the Materials Project", "slab": {"atoms": 76, "thickness_A": 12.7, "surface_cell": {"a": 4.72, "b": 31.74, "gamma": 90.0}}}, "ground_state": {"method": "r²SCAN", "program": "dft", "energy_above_hull_meV_per_atom": 12, "magnetic_order": "none"}, "notes_on_the_results": {"notes": ["Another cut of this face gives 1.15 J/m², as the mean of its two sides."]}, "run_times": {"this_property": ["The learned potential PET-OMat, first guess at the structure, which DFT may not use (38 atoms): 10 s on 4 vCPUs (Intel Xeon).", "The learned potential PET-OMat, screening and relaxations of candidate slabs, 4 runs: from 2.4 min (at most 112 atoms, 1 face) to 3.4 min (at most 144 atoms, 4 faces) on 16 vCPUs (AMD EPYC), summing to 11 min.", "r²SCAN relaxation in a fixed cell, 7 runs (cell with vacuum): from 2.1 min (76 atoms, 16 k-points, 6 steps) to 16 min (76 atoms, 16 k-points, 11 steps) on 16 vCPUs (AMD EPYC), summing to 51 min.", "r²SCAN single point, 12 runs: from 2.1 min (38 atoms, 252 k-points) to 6.3 min (76 atoms, 24 k-points, cell with vacuum) on 16 vCPUs (AMD EPYC), summing to 46 min.", "Together these used 29 vCPU-hours.", "These runs were for 7 cuts of its faces together."]}}